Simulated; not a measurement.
{"series": "SiHN(CH3)2*, on the clean faces of conductors", "what_changes": "the face", "about": "These values are gathered from the members' own records, and the series may have further members that aren't given here. A pair of members is compared in the methods that have both. The methods disagree on it if two put it in opposite orders, each by more than any stated margin, and it's otherwise too close to tell if one is within that margin. Signs are counted likewise. A percentage is null where the mean size is within the margin. Agreement between methods doesn't show that they're right.", "quantities": [{"quantity": "the energy of 2 CH4(g) + NH3(g) + SiH4(g) → SiHN(CH3)2* + 4 H2(g), in eV", "methods_and_checks": ["Plane-wave PAW DFT. rev-vdW-DF2 made the structures and vibrations, from starts that learned potentials proposed, and r²SCAN+rVV10, optB88-vdW and RPBE are single points on those structures. optB88-vdW is close kin to rev-vdW-DF2, so their agreement shows little, and RPBE has no dispersion, so it binds large fragments too weakly. A star marks what is adsorbed. Each fragment is alone in its cell on a clean face, where a film that grows is crowded and rough. Energies are electronic, with no zero-point energy unless they say so. Against 9 binding energies of H, O and small molecules on Ru, Rh and Ir, derived from measurements, the mean absolute error was 0.33 eV (29% of the mean size) in rev-vdW-DF2, 0.49 (43%) in r²SCAN+rVV10, 0.33 (29%) in optB88-vdW and 0.29 (25%) in RPBE. In rev-vdW-DF2, all of them were too strong. RPBE's error is mostly that of NH₃ and two alkanes, which it binds too weakly or not at all. In rev-vdW-DF2, 7 differences between them of over 0.2 eV (0.61 on average) were 25% off, and 100% had the right sign. So rev-vdW-DF2 missed our pass mark (0.2 eV and 25%, with differences under 50% off and 85% right in sign). Trends between faces are barely tested. No measured case had a halogen, a precursor or a large ligand, or was on Mo or a compound."], "members": [{"member": "C49-TiSi₂(021)", "rev-vdW-DF2": 0.44, "r²SCAN+rVV10": 0.61, "optB88-vdW": 0.52, "RPBE": 1.82}, {"member": "C54-TiSi₂(111)", "rev-vdW-DF2": 0.79, "r²SCAN+rVV10": 1.03, "optB88-vdW": 0.81, "RPBE": 1.88}, {"member": "C54-TiSi₂(131)", "rev-vdW-DF2": -0.44, "r²SCAN+rVV10": -0.34, "optB88-vdW": -0.37, "RPBE": 1.03}, {"member": "CoSi(100)", "rev-vdW-DF2": 0.07, "r²SCAN+rVV10": 0.07, "optB88-vdW": 0.18, "RPBE": 1.67}, {"member": "CoSi₂(110)", "rev-vdW-DF2": 0.47, "r²SCAN+rVV10": 0.56, "optB88-vdW": 0.48, "RPBE": 1.57}, {"member": "CoSi₂(111)", "rev-vdW-DF2": 0.26, "r²SCAN+rVV10": 0.26, "optB88-vdW": 0.32, "RPBE": 1.66}, {"member": "CsCl-type RuSi(110)", "rev-vdW-DF2": 0.06, "r²SCAN+rVV10": 0.28, "optB88-vdW": 0.07, "RPBE": 1.55}, {"member": "HfSi(210)", "rev-vdW-DF2": 0.12, "r²SCAN+rVV10": 0.35, "optB88-vdW": 0.11, "RPBE": 1.6}, {"member": "IrSi(011)", "rev-vdW-DF2": -0.88, "r²SCAN+rVV10": -0.92, "optB88-vdW": -0.81, "RPBE": 0.64}, {"member": "MnP-type RhSi(011)", "rev-vdW-DF2": -0.4, "r²SCAN+rVV10": -0.3, "optB88-vdW": -0.36, "RPBE": 1.14}, {"member": "Mo(110)", "rev-vdW-DF2": -0.59, "r²SCAN+rVV10": -0.56, "optB88-vdW": -0.52, "RPBE": 0.52}, {"member": "Mo(111)", "rev-vdW-DF2": -1.29, "r²SCAN+rVV10": -1.37, "optB88-vdW": -1.15, "RPBE": 0.16}, {"member": "Mo(321)", "rev-vdW-DF2": -1.12, "r²SCAN+rVV10": -1.18, "optB88-vdW": -0.97, "RPBE": 0.39}, {"member": "Mo₃Si(110)", "note": "In DFT 1 of its 5 starts didn't stay whole, and the lowest of those became SiN(CH3)2* + H*, so this minimum may be a high and short-lived one, whose energy is no guide to how strongly the face binds it.", "rev-vdW-DF2": 0.13, "r²SCAN+rVV10": 0.35, "optB88-vdW": 0.15, "RPBE": 1.63}, {"member": "NbSi₂(10-12)", "rev-vdW-DF2": 0.18, "r²SCAN+rVV10": 0.39, "optB88-vdW": 0.3, "RPBE": 1.67}, {"member": "NiSi(010)", "rev-vdW-DF2": -0.33, "r²SCAN+rVV10": -0.34, "optB88-vdW": -0.27, "RPBE": 1.24}, {"member": "NiSi(111)", "rev-vdW-DF2": 0.02, "r²SCAN+rVV10": -0.02, "optB88-vdW": 0.1, "RPBE": 1.56}, {"member": "NiSi₂(111)", "rev-vdW-DF2": 0.7, "r²SCAN+rVV10": 0.81, "optB88-vdW": 0.72, "RPBE": 2.13}, {"member": "PtSi(011)", "rev-vdW-DF2": 0.11, "r²SCAN+rVV10": 0.08, "optB88-vdW": 0.16, "RPBE": 1.55}, {"member": "ScSi(010)", "rev-vdW-DF2": 0.3, "r²SCAN+rVV10": 0.54, "optB88-vdW": 0.25, "RPBE": 1.67}, {"member": "TaSi₂(10-12)", "rev-vdW-DF2": 0.19, "r²SCAN+rVV10": 0.36, "optB88-vdW": 0.32, "RPBE": 1.69}, {"member": "TiSi(210)", "rev-vdW-DF2": 0.32, "r²SCAN+rVV10": 0.59, "optB88-vdW": 0.32, "RPBE": 1.83}, {"member": "W(110)", "rev-vdW-DF2": -0.78, "r²SCAN+rVV10": -0.83, "optB88-vdW": -0.67, "RPBE": 0.81}, {"member": "ZrSi₂(021)", "rev-vdW-DF2": 0.51, "r²SCAN+rVV10": 0.65, "optB88-vdW": 0.56, "RPBE": 1.67}, {"member": "hexagonal MoSi₂(10-11)", "rev-vdW-DF2": -0.04, "r²SCAN+rVV10": 0.12, "optB88-vdW": 0.1, "RPBE": 1.54}, {"member": "tetragonal MoSi₂(110)", "rev-vdW-DF2": 0.21, "r²SCAN+rVV10": 0.38, "optB88-vdW": 0.26, "RPBE": 1.76}, {"member": "tetragonal MoSi₂(112)", "note": "It moves an atom of the slab by 0.82 Å, so it doesn't simply lie on the face as that was cut.", "rev-vdW-DF2": 0.31, "r²SCAN+rVV10": 0.43, "optB88-vdW": 0.42, "RPBE": 1.72}, {"member": "tetragonal WSi₂(112)", "note": "It moves an atom of the slab by 0.81 Å, so it doesn't simply lie on the face as that was cut.", "rev-vdW-DF2": 0.27, "r²SCAN+rVV10": 0.35, "optB88-vdW": 0.4, "RPBE": 1.7}, {"member": "δ-Ni₂Si(100)", "rev-vdW-DF2": -0.3, "r²SCAN+rVV10": -0.3, "optB88-vdW": -0.19, "RPBE": 1.04}], "agreement": {"margin": 0.05, "all methods but RPBE": {"on_each_member's_sign": {"agree": 27, "disagree": 0, "too_close_to_tell": 2}, "on_each_pair's_order": {"agree": 338, "disagree": 15, "too_close_to_tell": 53}}, "all methods": {"on_each_member's_sign": {"agree": 18, "disagree": 9, "too_close_to_tell": 2}, "on_each_pair's_order": {"agree": 302, "disagree": 36, "too_close_to_tell": 68}}, "r²SCAN+rVV10 against rev-vdW-DF2": {"on_each_member's_sign": {"agree": 27, "disagree": 0, "too_close_to_tell": 2}, "on_each_pair's_order": {"agree": 351, "disagree": 5, "too_close_to_tell": 50}, "mean_difference": 0.0952, "mean_absolute_difference_as_percent_of_the_mean_size": 29.1, "mean_absolute_difference_in_changes_between_members_as_percent_of_their_mean_size": 22.0}, "optB88-vdW against rev-vdW-DF2": {"on_each_member's_sign": {"agree": 27, "disagree": 0, "too_close_to_tell": 2}, "on_each_pair's_order": {"agree": 362, "disagree": 1, "too_close_to_tell": 43}, "mean_difference": 0.0672, "mean_absolute_difference_as_percent_of_the_mean_size": 17.8, "mean_absolute_difference_in_changes_between_members_as_percent_of_their_mean_size": 10.4}, "RPBE against rev-vdW-DF2": {"on_each_member's_sign": {"agree": 18, "disagree": 9, "too_close_to_tell": 2}, "on_each_pair's_order": {"agree": 320, "disagree": 19, "too_close_to_tell": 67}, "mean_difference": 1.43, "mean_absolute_difference_as_percent_of_the_mean_size": 357.3, "mean_absolute_difference_in_changes_between_members_as_percent_of_their_mean_size": 26.5}}}]}